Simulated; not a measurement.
{"formula": "RuSbTe", "space_group": "P2_1/c", "property": "relaxed structure and formation energy", "method": {"name": "r²SCAN", "program": "dft", "known_error": "On compounds other than oxides and halides in our tests, it missed measured formation enthalpies by 0.06 eV per atom and volumes by 1.6% on average. Its competing phases and elements may have used any of our builds. Put on one zero, their energies agreed within 0.13 meV per atom in nine of ten, but about one magnetic run in fifty ended in another state."}, "notes": ["A learned potential took the relaxation's first steps, and DFT finished it. No distortion of lower symmetry was looked for, except any that an order of spins or orbitals brings, so the crystal may be unstable against one.", "The values with spin–orbit coupling rest on a further run, with no atom moved. All the others leave it out.", "The hull is built from a list of measured and predicted phases of these elements, in the same method. Most of those were relaxed by a learned potential and then loosely by DFT, which in a few left the potential's cell as it was.", "In our tests the cohesive energies of 22 transition metals missed by 0.4 eV per atom on average, and a compound carries its elements' errors in proportion.", "The formation energy is relative to hcp Ru, rhombohedral Sb and trigonal Te.", "The relaxed crystal is itself among the listed phases, one from the Materials Project."], "caution": "Some of these results are doubtful; see the notes after them.", "structure": {"cell": {"a": 6.648, "b": 6.565, "c": 6.712, "beta": 113.97}, "sites": [["Ru", "4e", 0.2233, 0.0003, 0.2062], ["Sb", "4e", 0.3591, 0.1396, 0.618], ["Te", "4e", 0.1538, 0.635, 0.3201]], "relaxed_in": "r²SCAN", "before_relaxation": {"source": "a calculated one from the Materials Project", "space_group": "P2_1/c", "cell": {"a": 6.646, "b": 6.563, "c": 6.708, "beta": 113.94}, "sites": [["Ru", "4e", 0.2233, 0.0004, 0.2063], ["Sb", "4e", 0.3593, 0.1396, 0.6181], ["Te", "4e", 0.1536, 0.6353, 0.3202]]}}, "values": {"formation_energy_eV_per_atom": -0.361, "energy_above_hull_meV_per_atom": 18, "cohesive_energy_eV_per_atom": 4.06, "band_gap_eV": 0.69, "gap_is_direct": false, "least_direct_gap_eV": 0.86, "density_g_per_cm3": 8.7, "volume_Å3_per_atom": 22.31, "magnetic_order": "none", "formation_energy_with_spin_orbit_eV_per_atom": -0.353, "band_gap_with_spin_orbit_eV": 0.69, "least_direct_gap_with_spin_orbit_eV": 0.87, "dimensions_of_bonding": 3, "is_polar": false, "nearest_neighbours_Å": {"Ru–Te": 2.6, "Ru–Sb": 2.68}, "neighbours": {"Ru": "3 Te (2 at 2.60 and 1 at 2.62 Å), 3 Sb (1 at 2.68 and 2 at 2.70 Å) and 1 Ru at 3.13 Å", "Sb": "3 Ru (1 at 2.68 and 2 at 2.70 Å), 3 Te (1 at 2.91, 1 at 3.43 and 1 at 3.48 Å) and 1 Sb at 3.43 Å [3 more Te at 3.77 to 3.85 Å]", "Te": "3 Ru (2 at 2.60 and 1 at 2.62 Å) and 3 Sb (1 at 2.91, 1 at 3.43 and 1 at 3.48 Å)"}, "lowest_mixture_of_other_formulas": [{"formula": "RuSb2", "space_group": "Pnnm", "share_of_atoms": 0.5, "formation_energy_eV_per_atom": -0.286, "structure_is_from": "the Materials Project"}, {"formula": "RuTe2", "space_group": "Pnnm", "share_of_atoms": 0.5, "formation_energy_eV_per_atom": -0.398, "structure_is_from": "the Materials Project"}], "energy_above_that_mixture_meV_per_atom": -19}, "measured": ["Measured: band gap 0.5 eV (thermal gap, from data above 500 K, resistivity vs temperature).", "Measured: band gap 0.5 eV.", "Measured: density 8.87 g/cm³ (arsenopyrite type, 298 K, X-ray density)."], "notes_on_the_results": {"notes": ["With a gap as narrow as this crystal's, r²SCAN can put the wrong valley lowest, as it does in Ge.", "Through its 3 Te, Ru shares an edge with 1 Ru, and corners with 4 Ru (Ru–Te–Ru 125 to 129°) and 9 Sb. Through its 3 Te, Sb shares an edge with 1 Sb, and corners with 9 Ru and 4 Sb (Sb–Te–Sb 74 to 131°).", "The crystal lies 18 meV per atom above another structure of this formula, one from our own calculations in space group P2_1/c too but with its atoms arranged differently. That structure has a formation energy of −0.379 eV per atom and 22.4 Å³ per atom, and is listed with 12 atoms in its primitive cell. On its own mesh of k-points, that structure's gap is 1.0 eV in r²SCAN.", "No moments survive from a start with parallel spins.", "The band gap is indirect, from a point near k = (0.56, 0, −0.23) to Γ. The least direct gap lies at the zone-boundary point k = (0.5, 0, 0). Here k is in the reciprocal axes of the conventional cell.", "Without spin–orbit coupling, a narrow gap in r²SCAN of a compound of Sb, Te, Hg or Tl can be too wide as well as too narrow."]}, "run_times": {"relaxation_and_ground_state": ["r²SCAN single point, 3 runs (12 atoms): from 12 s (48 k-points) to 22 s (150 k-points) on 4 vCPUs (AMD EPYC), summing to 47 s.", "r²SCAN single point (12 atoms, 192 k-points): 9 s on 16 vCPUs (AMD EPYC).", "r²SCAN relaxation (12 atoms, 72 k-points, 6 steps): 13 s on 16 vCPUs (AMD EPYC).", "r²SCAN single point with band energies, 2 runs (12 atoms, 96 k-points): 9 s (bands at 46 k-points) and 15 s (bands at 161 k-points) on 16 vCPUs (AMD EPYC).", "r²SCAN single point with band energies (12 atoms, 96 k-points, bands at 10 k-points): 17 s on 4 vCPUs (AMD EPYC).", "r²SCAN+SOC single point with band energies (12 atoms, 48 k-points, bands at 14 k-points): 18 s on 16 vCPUs (AMD EPYC).", "Together these used 21 vCPU-minutes."]}}